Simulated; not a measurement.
{"formula": "TiZn2", "space_group": "P6_3/mmc", "property": "surface energy and work function", "of": {"face": "(1 0 -1 1)", "terminations": ["half a plane of Ti, with 2 Zn at 0.59 Å beneath it as cut", "half a plane of Ti, with TiZn at 0.66 Å beneath it as cut"]}, "method": {"name": "r²SCAN on a slab", "program": "dft", "known_error": "In our r²SCAN tests on four faces of Fe and Ni, work functions were 0.25 to 1.0 eV too low, and Fe's mean surface energy matched measurement; other magnets' are untested."}, "notes": ["Those differ slightly, which adds to the error of any difference between the runs, and can by itself fail a check.", "The slab was started in the crystal's magnetic order, and no other was tried at the face.", "The surface stress is rough: in our test on one face of a metal, it went from 0.8 to 1.9 N/m with the mesh and the thickness.", "The moments are sizes, for each element's outermost atoms, however deep those lie. Each is within a sphere whose radius is about 0.4 of its atom's shortest bond, so a change in that bond at the face changes the value by that alone.", "The cut leaves half of one plane on each side, and a face that ends in a whole plane can have very different values.", "The slab's two sides differ, so its energy and stress are their means, and any pair of numbers is in the order of the terminations.", "The slab is bare and stoichiometric. A learned potential (PET-OMat) chose its cut and starting positions, from which r²SCAN relaxed it, with its middle held. A reconstruction may have been missed, and no other thickness was tried.", "The remaining notes are on the crystal's structure and ground state.", "r²SCAN can give a metal moments that are too large, or that the real one lacks, and can choose the wrong order."], "values": {"mean_surface_energy_J_per_m2": 1.82, "work_function_eV": [4.33, 4.0], "mean_tensile_surface_stress_averaged_over_directions_N_per_m": 1.4, "outer_atoms_move_out_from_slab_middle_A": [{"Ti": -0.3}, {"Ti": -0.29}], "moment_within_spheres_of_topmost_atoms_μB": [{"Ti": 1.14}, {"Ti": 1.3}], "their_moment_within_spheres_in_the_crystal_μB": [{"Ti": 1.09}, {"Ti": 1.09}]}, "structure": {"cell": {"a": 5.022, "c": 8.108}, "sites": [["Ti", "4f", "1/3", "2/3", 0.0654], ["Zn", "2a", 0, 0, 0], ["Zn", "6h", 0.8287, 0.6574, 0.25]], "relaxed_in": "r²SCAN", "starting_structure": "a measured one from the Crystallography Open Database", "slab": {"atoms": 72, "thickness_A": 11.5, "surface_cell": {"a": 9.54, "b": 10.04, "gamma": 105.3}}}, "ground_state": {"method": "r²SCAN", "program": "dft", "energy_above_hull_meV_per_atom": 0, "magnetic_order": "ferromagnetic"}, "notes_on_the_results": {"notes": ["The cut breaks 41.1 Ti–Zn (2.92 to 2.95 Å), 15.2 Zn–Zn (2.44 to 2.58 Å) and 6.5 Ti–Ti (2.99 to 3.09 Å) bonds per nm², for the two new faces together.", "Another cut of this face gives 1.83 J/m², as the mean of its two sides.", "Another cut of this face gives 1.81 J/m²."]}, "run_times": {"this_property": ["The learned potential PET-OMat, first guess at the structure, which DFT may not use (12 atoms): 10 s on 4 vCPUs (Intel Xeon).", "The learned potential PET-OMat, screening and relaxations of candidate slabs, 4 runs (at most 96 atoms): from 47 s (1 face) to 3.3 min (12 faces) on 16 vCPUs, summing to 6.4 min.", "r²SCAN relaxation in a fixed cell, 6 runs (spin-polarised, cell with vacuum): from 55 s (24 atoms, 64 k-points, 5 steps) to 7.0 min (72 atoms, 16 k-points, 4 steps) on 16 vCPUs (AMD EPYC), summing to 21 min.", "r²SCAN single point, 8 runs (spin-polarised): from 18 s (12 atoms, 968 k-points) to 6.1 min (72 atoms, 36 k-points, cell with vacuum) on 16 vCPUs (AMD EPYC), summing to 18 min.", "r²SCAN single point (72 atoms, 36 k-points, spin-polarised, cell with vacuum): 7.3 min on 32 vCPUs (AMD EPYC).", "r²SCAN single point (36 atoms, 66 k-points, spin-polarised, cell with vacuum): 13 min on 16 vCPUs (AMD EPYC).", "Together these used 19 vCPU-hours.", "These runs were for 6 cuts of its faces together."]}}